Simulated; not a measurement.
{"series": "Wet etching of SiH(NH₂)₂–SiH₃, with 3 further water molecules", "what_changes": "the etchant", "about": "These values are gathered from the members' own records, and the series may have further members that aren't given here. A pair of members is compared in the methods that have both. The methods disagree on it if two put it in opposite orders, each by more than any stated margin, and it's otherwise too close to tell if one is within that margin. Signs are counted likewise. A percentage is null where the mean size is within the margin. Agreement between methods doesn't show that they're right.", "quantities": [{"quantity": "the free-energy barrier at 25 °C, in kJ/mol, as the largest rise from the separate reactants, their complex or an intermediate", "methods_and_checks": ["Each cluster is a free molecule, whose name gives the bond that breaks after a dash, or as atoms 1 and 2 of its SMILES, and one step's rate isn't a film's etch rate. The functionals' values are def2-TZVPD single points by PySCF 2.15.1, in SMD water unless another continuum is named, on B3LYP-D4's structures, which a learned potential proposed, and with B3LYP-D4's vibrations. Any CCSD(T) is Psi4 1.11's DLPNO, with MP2's correction to the basis limit and ωB97M-V's solvation. The separate reactants are the cluster alone, and the etchant with its waters, each at 1 mol/L but for water, which is pure. Every method's barrier is along the path whose top is the lowest found by ωB97M-V, though it may start from a minimum beside that path, and every method's highest free energy is on that same path, which needn't be the lowest by the other methods. These calculations missed their check against measurements. ωB97M-V's barriers are 13 kJ/mol (17%) off on average for molecules in water, and order 49 of 53 clearly different pairs rightly, but its differences are about as far off as the measured ones are large. Against films' etch rates it's 27 kJ/mol (30%) off for Si, Ge and their compounds, and 44 (54%) too low for metals' oxides. It orders only 24 of 35 clear pairs of films rightly, and wrongly makes nitride faster than silica in dilute HF, and Ge slower than Si in H₂O₂.", {"for": ["OH⁻"], "about": "Water's own path also runs in such a bath, so a barrier above water's doesn't mean that this etchant slows the step."}, {"for": ["H₂O₂, as an oxidant", "HO₂⁻, as an oxidant", "peracetic acid, as an oxidant"], "about": "In our oxidations by peroxides, ωB97M-V is on average 14 kJ/mol (about 12% of the barrier) above CCSD(T) at 100 highest saddles whose O–O is over 1.7 Å, by up to 49, but on average level with it at 292 shorter ones. So a barrier with a long O–O is probably too high, and its choice between two mechanisms with unlike O–O lengths is unreliable."}, {"for": ["H₂O₂, as an oxidant", "HO₂⁻, as an oxidant", "peracetic acid, as an oxidant"], "about": "The products' complex is the lowest oxidised form that was found, which may lie further steps beyond the last saddle."}]}, {"quantity": "the path's highest free energy above the separate reactants at 25 °C, in kJ/mol", "methods_and_checks": ["Each cluster is a free molecule, whose name gives the bond that breaks after a dash, or as atoms 1 and 2 of its SMILES, and one step's rate isn't a film's etch rate. The functionals' values are def2-TZVPD single points by PySCF 2.15.1, in SMD water unless another continuum is named, on B3LYP-D4's structures, which a learned potential proposed, and with B3LYP-D4's vibrations. Any CCSD(T) is Psi4 1.11's DLPNO, with MP2's correction to the basis limit and ωB97M-V's solvation. The separate reactants are the cluster alone, and the etchant with its waters, each at 1 mol/L but for water, which is pure. Every method's barrier is along the path whose top is the lowest found by ωB97M-V, though it may start from a minimum beside that path, and every method's highest free energy is on that same path, which needn't be the lowest by the other methods. These calculations missed their check against measurements. ωB97M-V's barriers are 13 kJ/mol (17%) off on average for molecules in water, and order 49 of 53 clearly different pairs rightly, but its differences are about as far off as the measured ones are large. Against films' etch rates it's 27 kJ/mol (30%) off for Si, Ge and their compounds, and 44 (54%) too low for metals' oxides. It orders only 24 of 35 clear pairs of films rightly, and wrongly makes nitride faster than silica in dilute HF, and Ge slower than Si in H₂O₂.", {"for": ["OH⁻"], "about": "Water's own path also runs in such a bath, so a barrier above water's doesn't mean that this etchant slows the step."}, {"for": ["H₂O₂, as an oxidant", "HO₂⁻, as an oxidant", "peracetic acid, as an oxidant"], "about": "In our oxidations by peroxides, ωB97M-V is on average 14 kJ/mol (about 12% of the barrier) above CCSD(T) at 100 highest saddles whose O–O is over 1.7 Å, by up to 49, but on average level with it at 292 shorter ones. So a barrier with a long O–O is probably too high, and its choice between two mechanisms with unlike O–O lengths is unreliable."}, {"for": ["H₂O₂, as an oxidant", "HO₂⁻, as an oxidant", "peracetic acid, as an oxidant"], "about": "The products' complex is the lowest oxidised form that was found, which may lie further steps beyond the last saddle."}], "members": [{"member": "water", "ωB97M-V": 74.7, "PBE0-D3(BJ)": 65.1, "r²SCAN-D4": 57.8, "LC-ωPBE-D3(BJ)": 68.6, "CCSD(T)": 85.3, "ωB97M-V in C-PCM": 79.0}, {"member": "OH⁻", "ωB97M-V": 43.9, "PBE0-D3(BJ)": 46.0, "r²SCAN-D4": 39.0, "LC-ωPBE-D3(BJ)": 49.3, "CCSD(T)": 48.8, "ωB97M-V in C-PCM": 44.0}, {"member": "HF", "ωB97M-V": 17.0, "PBE0-D3(BJ)": 16.6, "r²SCAN-D4": 6.6, "LC-ωPBE-D3(BJ)": 17.0, "CCSD(T)": 24.4, "ωB97M-V in C-PCM": 19.4}, {"member": "F⁻", "ωB97M-V": 56.8, "PBE0-D3(BJ)": 58.8, "r²SCAN-D4": 50.7, "LC-ωPBE-D3(BJ)": 76.8, "CCSD(T)": 66.5, "ωB97M-V in C-PCM": 51.5}, {"member": "HF₂⁻", "ωB97M-V": 44.9, "PBE0-D3(BJ)": 43.1, "r²SCAN-D4": 31.9, "LC-ωPBE-D3(BJ)": 51.6, "CCSD(T)": 52.3, "ωB97M-V in C-PCM": 53.6}, {"member": "H₂O₂, as an oxidant", "ωB97M-V": 59.6, "PBE0-D3(BJ)": 54.5, "r²SCAN-D4": 47.6, "LC-ωPBE-D3(BJ)": 57.1, "CCSD(T)": 67.3, "ωB97M-V in C-PCM": 64.8}, {"member": "HO₂⁻, as an oxidant", "ωB97M-V": 44.1, "PBE0-D3(BJ)": 43.4, "r²SCAN-D4": 35.4, "LC-ωPBE-D3(BJ)": 71.3, "CCSD(T)": 45.5, "ωB97M-V in C-PCM": 41.7}, {"member": "peracetic acid, as an oxidant", "ωB97M-V": 32.8, "PBE0-D3(BJ)": 32.2, "r²SCAN-D4": 26.0, "LC-ωPBE-D3(BJ)": 33.2, "ωB97M-V in C-PCM": 42.0}], "agreement": {"margin": 4.0, "all methods": {"on_each_member's_sign": {"agree": 8, "disagree": 0}, "on_each_pair's_order": {"agree": 18, "disagree": 5, "too_close_to_tell": 5}}, "PBE0-D3(BJ) against ωB97M-V": {"on_each_member's_sign": {"agree": 8, "disagree": 0}, "on_each_pair's_order": {"agree": 24, "disagree": 0, "too_close_to_tell": 4}, "mean_difference": -1.76, "mean_absolute_difference_as_percent_of_the_mean_size": 6.0, "mean_absolute_difference_in_changes_between_members_as_percent_of_their_mean_size": 21.1}, "r²SCAN-D4 against ωB97M-V": {"on_each_member's_sign": {"agree": 8, "disagree": 0}, "on_each_pair's_order": {"agree": 24, "disagree": 0, "too_close_to_tell": 4}, "mean_difference": -9.85, "mean_absolute_difference_as_percent_of_the_mean_size": 21.1, "mean_absolute_difference_in_changes_between_members_as_percent_of_their_mean_size": 23.5}, "LC-ωPBE-D3(BJ) against ωB97M-V": {"on_each_member's_sign": {"agree": 8, "disagree": 0}, "on_each_pair's_order": {"agree": 21, "disagree": 2, "too_close_to_tell": 5}, "mean_difference": 6.39, "mean_absolute_difference_as_percent_of_the_mean_size": 18.3, "mean_absolute_difference_in_changes_between_members_as_percent_of_their_mean_size": 64.2}, "ωB97M-V in C-PCM against ωB97M-V": {"on_each_member's_sign": {"agree": 8, "disagree": 0}, "on_each_pair's_order": {"agree": 21, "disagree": 0, "too_close_to_tell": 7}, "mean_difference": 2.78, "mean_absolute_difference_as_percent_of_the_mean_size": 10.1, "mean_absolute_difference_in_changes_between_members_as_percent_of_their_mean_size": 30.2}, "CCSD(T) against ωB97M-V": {"on_each_member's_sign": {"agree": 7, "disagree": 0}, "on_each_pair's_order": {"agree": 17, "disagree": 0, "too_close_to_tell": 4}, "mean_difference": 7.01, "mean_absolute_difference_as_percent_of_the_mean_size": 14.4, "mean_absolute_difference_in_changes_between_members_as_percent_of_their_mean_size": 17.3}}}, {"quantity": "the free energy of the whole reaction with the neutral reagent, between separate molecules with no explicit water at 25 °C, in kJ/mol", "methods_and_checks": ["Each cluster is a free molecule, whose name gives the bond that breaks after a dash, or as atoms 1 and 2 of its SMILES, and one step's rate isn't a film's etch rate. The functionals' values are def2-TZVPD single points by PySCF 2.15.1, in SMD water unless another continuum is named, on B3LYP-D4's structures, which a learned potential proposed, and with B3LYP-D4's vibrations. Any CCSD(T) is Psi4 1.11's DLPNO, with MP2's correction to the basis limit and ωB97M-V's solvation. The separate reactants are the cluster alone, and the etchant with its waters, each at 1 mol/L but for water, which is pure.", "Against eight measured equilibria, ωB97M-V's net reactions are 28 kJ/mol (109%) too favourable for the four in which HF replaces a borate's OH, and 6 (47%) off on average for the rest.", {"for": ["HF"], "about": "Against the NBS tables (Wagman et al., J. Phys. Chem. Ref. Data 11, Suppl. 2, 1982), ωB97M-V in SMD hydrates a lone HF 14 kJ/mol (43%) too weakly, and a water 4 kJ/mol (16%) too strongly, which by itself makes the side with HF too high."}], "members": [{"member": "water", "ωB97M-V": -126.0, "PBE0-D3(BJ)": -104.9, "r²SCAN-D4": -120.8, "LC-ωPBE-D3(BJ)": -111.6, "CCSD(T)": -120.7, "ωB97M-V in C-PCM": -129.6}, {"member": "HF", "ωB97M-V": -168.8, "PBE0-D3(BJ)": -146.0, "r²SCAN-D4": -164.9, "LC-ωPBE-D3(BJ)": -153.9, "CCSD(T)": -163.2, "ωB97M-V in C-PCM": -169.6}, {"member": "H₂O₂, as an oxidant", "ωB97M-V": -544.5, "PBE0-D3(BJ)": -517.7, "r²SCAN-D4": -534.2, "LC-ωPBE-D3(BJ)": -532.3, "CCSD(T)": -553.7, "ωB97M-V in C-PCM": -546.0}, {"member": "peracetic acid, as an oxidant", "ωB97M-V": -547.9, "PBE0-D3(BJ)": -518.7, "r²SCAN-D4": -528.1, "LC-ωPBE-D3(BJ)": -536.7, "CCSD(T)": -554.4, "ωB97M-V in C-PCM": -547.5}], "agreement": {"margin": 4.0, "all methods": {"on_each_member's_sign": {"agree": 4, "disagree": 0}, "on_each_pair's_order": {"agree": 5, "disagree": 1}}, "PBE0-D3(BJ) against ωB97M-V": {"on_each_member's_sign": {"agree": 4, "disagree": 0}, "on_each_pair's_order": {"agree": 5, "disagree": 0, "too_close_to_tell": 1}, "mean_difference": 25.0, "mean_absolute_difference_as_percent_of_the_mean_size": 7.2, "mean_absolute_difference_in_changes_between_members_as_percent_of_their_mean_size": 1.7}, "r²SCAN-D4 against ωB97M-V": {"on_each_member's_sign": {"agree": 4, "disagree": 0}, "on_each_pair's_order": {"agree": 5, "disagree": 0, "too_close_to_tell": 1}, "mean_difference": 9.8, "mean_absolute_difference_as_percent_of_the_mean_size": 2.8, "mean_absolute_difference_in_changes_between_members_as_percent_of_their_mean_size": 3.2}, "LC-ωPBE-D3(BJ) against ωB97M-V": {"on_each_member's_sign": {"agree": 4, "disagree": 0}, "on_each_pair's_order": {"agree": 5, "disagree": 0, "too_close_to_tell": 1}, "mean_difference": 13.2, "mean_absolute_difference_as_percent_of_the_mean_size": 3.8, "mean_absolute_difference_in_changes_between_members_as_percent_of_their_mean_size": 0.8}, "CCSD(T) against ωB97M-V": {"on_each_member's_sign": {"agree": 4, "disagree": 0}, "on_each_pair's_order": {"agree": 5, "disagree": 0, "too_close_to_tell": 1}, "mean_difference": -1.2, "mean_absolute_difference_as_percent_of_the_mean_size": 1.9, "mean_absolute_difference_in_changes_between_members_as_percent_of_their_mean_size": 3.4}, "ωB97M-V in C-PCM against ωB97M-V": {"on_each_member's_sign": {"agree": 4, "disagree": 0}, "on_each_pair's_order": {"agree": 5, "disagree": 0, "too_close_to_tell": 1}, "mean_difference": -1.38, "mean_absolute_difference_as_percent_of_the_mean_size": 0.5, "mean_absolute_difference_in_changes_between_members_as_percent_of_their_mean_size": 0.8}}}]}